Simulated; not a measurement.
{"formula": "Na2Zn(SeO4)2·2H2O", "space_group": "P-1", "property": "electric field gradients and quadrupole couplings", "method": {"name": "r²SCAN", "program": "dft", "known_error": "In our tests on 74 crystals, 83 quadrupole couplings of various elements lay typically 10% from the measured ones, and within 25% four times in five, though small ones can be far off."}, "notes": ["The gradients are for atoms at rest. Vzz is the tensor's principal value of largest size. A coupling is the size of eQVzz/h, for the isotope's tabulated quadrupole moment Q (Stone, IAEA, INDC(NDS)-0833, 2021). A site's number counts its element's sites in the structure's order.", "Our tests had no ²H. Where water or a CH₃, NH₃ or NH₄ group turns, a measured coupling is an average, and can be far smaller.", "The remaining notes are on the crystal's structure and ground state.", "The gap in r²SCAN is typically 20 to 30% too narrow, by our tests."], "structure": {"cell": {"a": 5.543, "b": 5.935, "c": 7.137, "alpha": 108.23, "beta": 98.67, "gamma": 107.84}, "sites": [["Na", "2i", 0.3435, 0.7195, 0.25], ["Zn", "1a", 0, 0, 0], ["H", "2i", 0.0805, 0.1536, 0.7026], ["H", "2i", 0.1407, 0.124, 0.3893], ["Se", "2i", 0.3291, 0.6639, 0.7597], ["O", "2i", 0.0713, 0.9599, 0.271], ["O", "2i", 0.0819, 0.6595, 0.8664], ["O", "2i", 0.2847, 0.3635, 0.6277], ["O", "2i", 0.3486, 0.8297, 0.6155], ["O", "2i", 0.3994, 0.229, 0.0509]], "relaxed_in": "r²SCAN", "starting_structure": "a measured one from the Crystallography Open Database"}, "values": {"sites": {"Na": {"Vzz_1e21_V_per_m2": -0.86, "asymmetry": 0.57, "Vzz_axis": "towards a neighbouring O", "isotope": "23Na", "quadrupole_coupling_size_MHz": 2.16, "highest_NQR_line_MHz": 1.14}, "Zn": {"Vzz_1e21_V_per_m2": -4.86, "asymmetry": 0.47, "isotope": "67Zn", "quadrupole_coupling_size_MHz": 14.3, "highest_NQR_line_MHz": 4.14}, "H1": {"Vzz_1e21_V_per_m2": 3.07, "asymmetry": 0.15, "isotope": "2H", "quadrupole_coupling_size_MHz": 0.212, "highest_NQR_line_MHz": 0.167}, "H2": {"Vzz_1e21_V_per_m2": 3.27, "asymmetry": 0.13, "isotope": "2H", "quadrupole_coupling_size_MHz": 0.226, "highest_NQR_line_MHz": 0.177}, "Se": {"Vzz_1e21_V_per_m2": -3.16, "asymmetry": 0.3}, "O1": {"Vzz_1e21_V_per_m2": -12.6, "asymmetry": 0.69, "isotope": "17O", "quadrupole_coupling_size_MHz": 7.82, "highest_NQR_line_MHz": 2.18}, "O2": {"Vzz_1e21_V_per_m2": 17.2, "asymmetry": 0.14, "isotope": "17O", "quadrupole_coupling_size_MHz": 10.6, "highest_NQR_line_MHz": 3.18}, "O3": {"Vzz_1e21_V_per_m2": 17.0, "asymmetry": 0.08, "isotope": "17O", "quadrupole_coupling_size_MHz": 10.5, "highest_NQR_line_MHz": 3.15}, "O4": {"Vzz_1e21_V_per_m2": 18.1, "asymmetry": 0.06, "isotope": "17O", "quadrupole_coupling_size_MHz": 11.2, "highest_NQR_line_MHz": 3.36}, "O5": {"Vzz_1e21_V_per_m2": 17.3, "asymmetry": 0.16, "isotope": "17O", "quadrupole_coupling_size_MHz": 10.7, "highest_NQR_line_MHz": 3.19}}}, "ground_state": {"method": "r²SCAN", "program": "dft", "energy_above_hull_meV_per_atom": 0, "magnetic_order": "none"}, "run_times": {"this_property": ["r²SCAN single point with electric field gradients (19 atoms, 210 k-points): 8 s on 16 vCPUs (AMD EPYC)."]}}